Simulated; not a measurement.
{"step": "Co(tmeda)Cl2* → Co(tmeda)Cl* + Cl*", "covered_by": "N(CH3)2*, 4 in the cell, or 2.6 a nm²", "abbreviations": {"tmeda": "tetramethylethylenediamine, C6H16N2"}, "face": "CoSi(100)", "about": "Part of a network of reactions for the thermal atomic layer deposition of CoSi on itself. The slab was cut from the crystal at rev-vdW-DF2's lattice (a = 4.419 Å), and is 7.5 Å thick, with its lowest 50% of atoms held and Co and Si outermost. In rev-vdW-DF2 it had the lowest surface energy, by only 1 to 3%, of 29 endings of 6 low-index faces that aren't polar, each in its smallest cell, at chemical potentials midway between those of the film's equilibria with its two neighbouring solids. In rev-vdW-DF2's tests of this slab with Cl, CO and an adatom, a finer k-mesh than the energies' moved an energy of adsorption by up to 0.008 eV (0.5%), a wider cell (where the site was the same) by 0.005 eV (0.3%), and more held layers by 0.01 eV (0.7%), where the percentages are of those energies' mean size. The clean slab has no moment in rev-vdW-DF2, but r²SCAN+rVV10 has a magnetic state that is 20 meV an atom lower, which isn't used.", "method": "Plane-wave PAW DFT in our DFT code. rev-vdW-DF2 made the structures and vibrations, from starts that learned potentials proposed, and r²SCAN+rVV10, optB88-vdW and RPBE are single points on those structures. optB88-vdW is close kin to rev-vdW-DF2, so their agreement shows little. RPBE has no dispersion, so it binds large fragments too weakly, to the slab and to each other. A star marks what is adsorbed. Energies are electronic, with no zero-point energy unless they say so. PET-MAD ran with D3 dispersion. The slab is Co64Si64, with its lowest 64 atoms held, in a cell of 1.56 nm² by 27.5 Å, with a dipole correction. Its k-mesh is 2×2 shifted for structures and 2×2 shifted for energies, which are extrapolated from a Gaussian smearing of 0.2 eV. Each energy had a search for lower electronic states. rev-vdW-DF2's also tested for a magnet, and the other methods have spin only where it found one. In a bond or a structure the slab's atoms are marked (s) and the layer's (l), and z is from the slab's highest atom under the layer alone. Atoms count as bonded within 1.22 times the sum of their covalent radii plus 0.1 Å, and hollows of different stacking aren't told apart. Wavenumbers are with the slab held still, so by the reduced mass the stretch of a bond to one of its atoms is too low, by up to about half where that atom is much the lighter. The layer is held still too, so the stretch of a heavy atom's bond to one of its light atoms can be several times too low. The layer's copies are spectators, and whatever the equation names is added to them. Every structure has that same count, which stay whole on the slab but are arranged anew, and its energy is taken against the layer alone, as its own search arranged it, which needn't be the lowest way. What is added can squeeze the spectators into the rest of a small cell, which can cost more than on a wide face at this coverage. Only a metal atom that is added, bare or in a complex, may bond to spectators, and not if one of its ligands is their like. Any other bond to one counts as another species, and so as another step. Whether such a layer would form, or last at a process's temperature, isn't tested here. Each reactant and product is at its lowest found, in a cell of its own with the whole layer. But Co(tmeda)Cl2* was sought by landing the free molecule, so a lower form may lie behind a barrier. A path may pass through such a form, and the values still count from the given one.", "the_layer_alone_in_rev-vdW-DF2": {"copies_by_their_bonds": {"N to 1 Co and 1 Si": 4}}, "search": "The learned potential PET-MAD began 18 scans and 40 guesses with the bonds half made, tried tops in 64 further arrangements of the spectators, and refined the lowest. A further search put DFT's top on the clean face among the spectators. Another search began from a low pose of Co(tmeda)Cl2* that DFT had relaxed, and DFT also tried pulling that apart. DFT tried only the lowest few paths, and a lower one may exist. Moves between sites, of the spectators too, are taken to be faster than the step.", "known_errors": ["Against 15 barriers of small molecules on Ru, Rh, Ir and NiAl, derived from measurements (three are those of functionals that match molecular beams, one of them RPBE), the mean absolute error was 0.41 eV (46% of the mean size) in rev-vdW-DF2, 0.50 (55%) in r²SCAN+rVV10, 0.35 (39%) in optB88-vdW and 0.16 (18%) in RPBE. On average rev-vdW-DF2 put the 7 from the gas 0.56 eV (77%) too low, the 5 splittings on the surface 0.29 eV (31%) too low and the 3 recombinations 0.28 eV (22%) too high. In rev-vdW-DF2, 29 differences between them of over 0.2 eV (0.87 on average) were 58% off, and 86% had the right sign. So rev-vdW-DF2 missed our pass mark (0.2 eV and 25%, with differences under 50% off and 85% right in sign). RPBE met it. Trends between faces are barely tested. No measured case had a halogen, a precursor or a large ligand, or was on Mo or a silicide.", "In all 26 whole reactions that were checked against tabulated enthalpies (of metal halides, carbonyls and RuO₄), all four methods put the way from the gaseous precursor to the film too far uphill, by a mean 1.6 to 1.9 eV a molecule (47% to 57% of the mean size). Their spread doesn't show this error, and how it's shared among the steps is unknown.", "That check is of clean faces. Among spectators only two values were checked, water's binding among O on Ru and CO's barrier to burning among O on Rh (with 0.44 of a layer, against the measured 0.5), and the mean absolute error was 0.18 eV (20% of the mean size) in rev-vdW-DF2, 0.33 (37%) in r²SCAN+rVV10, 0.18 (21%) in optB88-vdW and 0.27 (30%) in RPBE. These are too few for a pass.", "A lower arrangement may exist. A fragment that is no step's reactant has seldom had such a start.", "Of 161 random states and tops on covered faces, a search twice as long from another seed found one lower by over 0.1 eV for 29 (18%), by 1.12 eV at most, and only a higher one for 25. It found one for 1 of the 2 that had none.", "In 14 random cases with no spin in the narrower cells, VASP's r²SCAN+rVV10 gave the saddles' heights over their two ends within 0.008 eV of this program's on average (1.0% of their mean size), and 0.04 eV at worst."], "outcome": "In DFT a rough band between a minimum of the reactants and one of the products showed no saddle above both, so the top is the highest minimum on it.", "top_above_the_reactants_eV": {"covered": {"rev-vdW-DF2": 0.87, "r²SCAN+rVV10": 1.05, "optB88-vdW": 0.79, "RPBE": 0.15, "range": "0.90 eV, 126% of their mean size (0.26 eV without RPBE)"}, "clean": {"rev-vdW-DF2": 0.14, "r²SCAN+rVV10": 0.18, "optB88-vdW": 0.13, "RPBE": 0.13}}, "top_above_the_free_molecule_eV": {"covered": {"rev-vdW-DF2": -2.03, "optB88-vdW": -2.14, "RPBE": 0.67, "range": "2.81 eV, 174% of their mean size (0.11 eV without RPBE)", "signs": "differ, but only by RPBE's"}, "clean": {"rev-vdW-DF2": -3.58, "optB88-vdW": -3.52, "RPBE": -1.01}}, "rise_of_the_top_from_the_clean_face_eV": {"rev-vdW-DF2": 1.55, "r²SCAN+rVV10": 1.66, "optB88-vdW": 1.38, "RPBE": 1.68, "range": "0.30 eV, 19% of their mean size (0.28 eV without RPBE)", "signs": "agree"}, "rates": {"about": "By transition-state theory, at kT/h over the highest in free energy of the top and the two sides, with no tunnelling, diffusion or count of equivalent paths. Where two fragments meet, a constant is per site, and is to be multiplied by both coverages. The adsorbate's atoms vibrate harmonically on a rigid slab, with imaginary modes and those under 50 cm⁻¹ raised to that, which understates the entropy of what is loosely bound. They leave out the layer's own vibrations and the entropy of its arrangements. The products apart have no energy here, so no rise to them is counted.", "°C": [200, 300, 400], "forward": {"rev-vdW-DF2_zero_point_change_to_the_top_eV": -0.1, "rev-vdW-DF2_prefactor_over_the_top_at_300_°C_per_s": "2.7e+15", "log10_rate_constant_per_s": {"rev-vdW-DF2": [7.1, 8.7, 9.8], "r²SCAN+rVV10": [5.1, 7.1, 8.5], "optB88-vdW": [7.9, 9.4, 10.4], "RPBE": [13.0, 13.1, 13.1], "range": [7.9, 6.0, 4.6], "range_without_RPBE": [2.8, 2.3, 1.9]}}, "from_the_gas": {"about": "Of an ideal gas that is trapped at every collision, and then either leaves or takes this step, on 15 sites a nm². It assumes a free way to where the path begins, which may be a ready hole in the layer, so the real chance may be orders of magnitude lower.", "collisions_per_site_and_s_at_10_Pa": [5100.0, 4700.0, 4300.0], "log10_chance_per_collision_if_the_way_in_is_free": {"rev-vdW-DF2": [0.0, 0.0, 0.0], "optB88-vdW": [0.0, 0.0, 0.0], "RPBE": [-14.5, -13.2, -12.3], "range": [14.5, 13.2, 12.3], "range_without_RPBE": [0.0, 0.0, 0.0]}}}, "in_rev-vdW-DF2": {"apart": {"Co(tmeda)Cl2*": "Co to 2 Co and 2 Si; N to 1 Co; Cl to 1 Co (×2)"}, "along_the_path": {"before": {"eV_against_the_top_on_the_structures_mesh": 0.0, "parting_Co1–Cl26_Å": 2.75, "bonded": "Co to 2 Co and 2 Si; Cl to 1 Co (×2)"}, "top": {"eV_against_the_top_on_the_structures_mesh": 0.0, "parting_Co1–Cl26_Å": 2.75, "bonded": "Co to 2 Co and 2 Si; Cl to 1 Co (×2)"}, "after": {"eV_against_the_top_on_the_structures_mesh": -0.08, "parting_Co1–Cl26_Å": 3.77, "bonded": "Co to 3 Co and 2 Si; Cl to 1 Co and 1 Si; Cl to 1 Co"}}, "at_the_top": {"bonds_to_the_slab_Å": {"Co1–Si(s)": [2.26, 2.38], "Co1–Co(s)": [2.55, 2.79], "Cl26–Co(s)": [2.31], "Cl27–Co(s)": [2.23]}, "own_bonds_Å": {"Co1–N6": 2.22, "C2–N6": 1.48, "N6–C7": 1.48, "N6–C11": 1.51, "C11–C14": 1.53, "C14–N17": 1.45, "N17–C18": 1.45, "N17–C22": 1.45, "Co1–Cl27": 2.43}, "bader_charge_e": -0.73, "bader_charges_e": {"Co1": 0.34, "C2": 0.28, "N6": -0.92, "C7": 0.28, "C11": 0.27, "C14": 0.36, "N17": -0.96, "C18": 0.33, "C22": 0.35, "Cl26": -0.57, "Cl27": -0.57}, "work_function_eV": {"the_layer_alone": 3.68, "with_it": 3.53}, "moment_of_the_cell_μB": 1.49, "wavenumbers_cm-1": "35 51 58 60 69 74 86 98 111 112 127 152 162 184 218 225 225 247 257 272 283 308 335 343 358 420 435 447 473 567 749 781 894 926 990 1010 1032 1036 1069 1080 1089 1124 1147 1158 1190 1216 1255 1279 1288 1353 1363 1370 1379 1399 1405 1408 1416 1418 1430 1433 1437 1442 1450 1455 1463 2775 2791 2805 2847 2849 2895 2900 2942 2959 2979 3002 3006 3014 3027 3034 3076", "to_the_nearest_spectators_Å": ["H21–H(l) 2.13", "H3–H(l) 2.20", "H15–H(l) 2.27"], "structure_Å": "Co1 0.00 0.00 1.23; C2 2.06 -0.10 3.22; H3 1.89 -1.17 3.03; H4 2.69 0.30 2.40; H5 2.59 0.04 4.18; N6 0.77 0.61 3.23; C7 -0.04 0.07 4.34; H8 -1.02 0.56 4.35; H9 -0.18 -1.01 4.19; H10 0.48 0.22 5.31; C11 1.06 2.08 3.44; H12 1.05 2.56 2.45; H13 2.10 2.16 3.82; C14 0.20 2.84 4.44; H15 0.68 3.85 4.56; H16 0.27 2.37 5.43; N17 -1.21 2.96 4.10; C18 -1.43 3.84 2.97; H19 -0.91 3.45 2.07; H20 -1.08 4.88 3.15; H21 -2.50 3.86 2.73; C22 -2.01 3.36 5.24; H23 -3.07 3.36 4.96; H24 -1.87 2.65 6.07; H25 -1.75 4.38 5.62; Cl26 -2.57 0.63 1.98; Cl27 -0.36 -2.23 2.13; Co(s) -1.12 0.10 -1.06; Si(s) 1.04 -0.82 -0.75; Si(s) 0.48 1.79 -0.06; Co(s) -0.52 -2.41 -0.08; Co(s) -3.55 0.65 -0.11; H(l) -4.35 3.31 1.84; H(l) 3.51 -2.65 3.17; H(l) 2.22 4.50 3.03"}}, "notes": ["Where a top lies below the reactants or the products, the barrier is only the rise to the higher of those.", "In RPBE the reactant lies above the free molecule at this structure, so barriers and rates from that state mean little there."], "doubts": ["The barrier to getting through the layer from the gas has no estimate here, and may be what limits this step.", "Some of these results are doubtful; see the notes after them."], "notes_on_the_results": {"doubts": ["Co(tmeda)Cl2* has a moment, but r²SCAN+rVV10 would make the whole slab a magnet. So that method ran without spin, and its energy includes rev-vdW-DF2's change with spin, of -0.10 eV.", "In rev-vdW-DF2 1 of 7 starts of Co(tmeda)Cl2* didn't stay as they were. The lowest of those became Co(tmeda)Cl* + Cl*, 0.35 eV above the given state, which may be short-lived.", "Co(tmeda)Cl2* on the clean face has a moment, but r²SCAN+rVV10 would make the whole slab a magnet. So that method ran without spin, and its energy includes rev-vdW-DF2's change with spin, of -0.00 eV.", "The top has a moment, but r²SCAN+rVV10 would make the whole slab a magnet. So that method ran without spin, and its energy includes rev-vdW-DF2's change with spin, of -0.10 eV.", "Another path has a saddle in rev-vdW-DF2, at +0.34 eV from this top."]}, "run_times": ["a search for a fragment's layers with the learned potential PET-MAD (218 atoms): 4,322 s on 16 vCPUs (AMD EPYC).", "anneals by molecular dynamics, and relaxations with a learned potential, and not DFT (164 atoms): 59 s on one shared H100.", "relaxations with a learned potential, and not DFT (164 atoms): 1 s on one shared H100.", "rev-vdW-DF2 relaxation of a slab in our DFT code, 4 runs (164 atoms): 173 to 251 s each on 16 vCPUs (Intel Xeon).", "rev-vdW-DF2 single point on a slab in our DFT code, with a search for lower electronic states, 5 runs (164 to 191 atoms): 77 to 1,796 s each on 16 vCPUs (AMD EPYC, Intel Xeon).", "a search for a fragment's poses with the learned potential PET-MAD (155 atoms): 836 s on 16 vCPUs (AMD EPYC).", "a search for a step's saddles with the learned potential PET-MAD, 4 runs (155 to 191 atoms): 1,306 to 2,754 s each on 16 vCPUs (AMD EPYC).", "a search for a fragment's poses among spectators with the learned potential PET-MAD (191 atoms): 2,241 s on 16 vCPUs (Intel Xeon).", "rev-vdW-DF2 search for a saddle and its ends in our DFT code, with the learned potential PET-MAD choosing the steps, 4 runs (191 atoms): 1,980 to 27,919 s each on 16 vCPUs (AMD EPYC, AMD EPYC 9755, Intel Xeon).", "r²SCAN+rVV10 single point on a slab in our DFT code, with a search for lower electronic states, 2 runs (164 to 191 atoms): 247 to 691 s each on 16 vCPUs (AMD EPYC, Intel Xeon).", "optB88-vdW single point on a slab in our DFT code, with a search for lower electronic states, 2 runs (164 to 191 atoms): 182 to 1,251 s each on 16 vCPUs (Intel Xeon).", "RPBE single point on a slab in our DFT code, with a search for lower electronic states, 2 runs (164 to 191 atoms): 53 to 669 s each on 16 vCPUs (AMD EPYC).", "rev-vdW-DF2 force constants of an adsorbate by finite differences in our DFT code, 5 runs (191 atoms): 2,093 to 4,148 s each on 16 vCPUs (AMD EPYC, Intel Xeon)."]}